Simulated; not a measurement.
{"formula": "AgSnGeS4", "space_group": "Imma", "property": "Bader charges", "method": {"name": "r²SCAN, with Bader's analysis of the density", "program": "our DFT code", "known_error": "In our tests on over 100 crystals, our DFT code's and VASP's mean charges of an element differed by 0.01 e in the median, and by about 0.3 e at most, in perchlorates, where our DFT code's match a calculation with all the electrons."}, "notes": ["Sites are numbered by element in the order of the structure's list, and are given only where an element's atoms differ by 0.05 e or more.", "A Bader charge is not an oxidation state: in a salt it's usually smaller, and in an alloy it also counts how the atoms share the space.", "Our own script averages the atoms' charges, and gives any maximum of the density on a bond between two like atoms of a non-metal or metalloid to those atoms.", "Electrons between the atoms, as in an electride, count as an atom's unless the density has a maximum there.", "The values leave out spin–orbit coupling."], "structure": {"cell": {"a": 7.407, "b": 7.668, "c": 10.689}, "sites": [["Ag", "4e", 0, 0.25, 0.6401], ["Sn", "4a", 0, 0, 0], ["Ge", "4c", 0.25, 0.25, 0.25], ["S", "8h", 0, 0.021, 0.2393], ["S", "8i", 0.2364, 0.25, 0.0081]], "relaxed_in": "r²SCAN", "starting_structure": "a calculated one from the Alexandria database"}, "values": {"mean_charges_e": {"Ag": 0.47, "Sn": 1.68, "Ge": 1.11, "S": -0.82}, "charges_of_unlike_sites_e": {"S1": -0.79, "S2": -0.84}, "mean_basin_volumes_Å3": {"Ag": 21.7, "Sn": 15.1, "Ge": 13.9, "S": 25.3}}, "ground_state": {"method": "r²SCAN", "program": "our DFT code", "energy_above_hull_meV_per_atom": 101, "magnetic_order": "none"}, "run_times": {"this_property": ["Our DFT code, r²SCAN single point with Bader charges (14 atoms, 300 k-points): 14 s on 16 vCPUs (AMD EPYC)."]}}